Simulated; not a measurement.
{"formula": "CaPtZn2Ga", "space_group": "Imm2", "property": "relaxed structure and formation energy", "method": {"name": "r²SCAN", "program": "our DFT code", "known_error": "On alloys and other crystals with few anions or none in our tests, it missed measured formation enthalpies by 0.05 eV per atom and volumes by 1.5% on average. Its competing phases and elements may have used any of our builds. Put on one zero, their energies agreed within 0.13 meV per atom in nine of ten, but about one magnetic run in fifty ended in another state."}, "notes": ["A learned potential took the relaxation's first steps, and DFT finished it. No distortion of lower symmetry was looked for, except any that an order of spins or orbitals brings, so the crystal may be unstable against one.", "The values with spin–orbit coupling rest on a further run, with no atom moved. All the others leave it out. In our tests on six compounds, our DFT code and VASP differed by 0.01 eV per atom on average in the coupling's effect on the formation energy.", "The hull is built from a list of measured and predicted phases of these elements, in the same method. Most of those were relaxed by a learned potential and then loosely by DFT, which in a few left the potential's cell as it was.", "In our tests the cohesive energies of 22 transition metals missed by 0.4 eV per atom on average, and a compound carries its elements' errors in proportion.", "The states at the Fermi level are averaged over about 0.1 eV.", "A label such as Zn1 counts that element's sites, in the structure's order.", "The formation energy is relative to fcc Ca, fcc Pt, hcp Zn and α-Ga.", "Our list of phases has no other structure of this formula, so none was compared."], "structure": {"cell": {"a": 4.038, "b": 4.191, "c": 10.869}, "sites": [["Ca", "2a", 0, 0, 0], ["Pt", "2b", 0, 0.5, 0.2523], ["Zn", "2a", 0, 0, 0.3872], ["Zn", "2b", 0, 0.5, 0.7493], ["Ga", "2a", 0, 0, 0.6163]], "relaxed_in": "r²SCAN", "before_relaxation": {"source": "a calculated one from the Alexandria database", "space_group": "Imm2", "cell": {"a": 4.128, "b": 4.172, "c": 11.027}, "sites": [["Ca", "2a", 0, 0, 0], ["Pt", "2b", 0, 0.5, 0.2481], ["Zn", "2a", 0, 0, 0.3874], ["Zn", "2b", 0, 0.5, 0.7519], ["Ga", "2a", 0, 0, 0.6146]]}}, "values": {"formation_energy_eV_per_atom": -0.556, "energy_above_hull_meV_per_atom": 90, "cohesive_energy_eV_per_atom": 3.26, "band_gap_eV": 0.0, "states_at_fermi_level_per_eV_per_atom": 0.45, "unenhanced_sommerfeld_coefficient_mJ_per_K2_per_mol_of_atoms": 1.06, "density_g_per_cm3": 7.86, "volume_Å3_per_atom": 18.4, "magnetic_order": "none", "formation_energy_with_spin_orbit_eV_per_atom": -0.544, "band_gap_with_spin_orbit_eV": 0.0, "states_at_fermi_level_with_spin_orbit_per_eV_per_atom": 0.44, "dimensions_of_bonding": 3, "is_polar": true, "nearest_neighbours_Å": {"Zn–Ga": 2.49, "Pt–Ga": 2.5, "Zn–Zn": 2.51, "Ca–Zn": 3.16}, "neighbours": {"Ca": "8 Zn (4 at 3.16, 2 at 3.38 and 2 at 3.44 Å), 4 Ga at 3.17 Å and 4 Pt (2 at 3.36 and 2 at 3.45 Å)", "Pt": "2 Ga at 2.50 Å, 6 Zn (2 at 2.56 and 4 at 2.91 Å) and 4 Ca (2 at 3.36 and 2 at 3.45 Å) [distorted cuboctahedron]", "Zn1": "1 Ga at 2.49 Å, 2 Zn at 2.51 Å, 2 Pt at 2.56 Å and 4 Ca at 3.16 Å", "Zn2": "2 Zn at 2.51 Å, 2 Ga at 2.55 Å, 4 Pt at 2.91 Å and 4 Ca (2 at 3.38 and 2 at 3.44 Å) [distorted cuboctahedron]", "Ga": "3 Zn (1 at 2.49 and 2 at 2.55 Å), 2 Pt at 2.50 Å and 4 Ca at 3.17 Å"}, "lowest_mixture_of_other_formulas": [{"formula": "Ca4Zn51", "space_group": "R-3", "share_of_atoms": 0.328, "formation_energy_eV_per_atom": -0.196, "structure_is_from": "the Materials Project"}, {"formula": "CaPtGa", "space_group": "Pnma", "share_of_atoms": 0.313, "formation_energy_eV_per_atom": -0.989, "structure_is_from": "the Materials Project"}, {"formula": "CaPtGa2", "space_group": "Cmcm", "share_of_atoms": 0.191, "formation_energy_eV_per_atom": -0.853, "structure_is_by_analogy": true}, {"formula": "CaPt2Zn4", "space_group": "P4_2/mnm", "share_of_atoms": 0.167, "formation_energy_eV_per_atom": -0.65, "structure_is_from": "Alexandria"}], "energy_above_that_mixture_meV_per_atom": 90}, "notes_on_the_results": {"notes": ["No lower state came from starting with parallel or opposed spins."]}, "run_times": {"relaxation_and_ground_state": ["The learned potential PET-MAD, first guess at the structure, which DFT may not use (5 atoms): 12 s on 4 vCPUs (AMD EPYC).", "Our DFT code, r²SCAN single point, 10 runs: from 7 s (5 atoms, 432 k-points, light settings) to 26 s (10 atoms, 196 k-points, spin-polarised, light settings) on 4 vCPUs (Intel Xeon), summing to 2.3 min.", "Our DFT code, r²SCAN single point, 3 runs (10 atoms, spin-polarised, light settings): from 15 s (216 k-points) to 20 s (240 k-points) on 16 vCPUs (Intel Xeon), summing to 52 s.", "Our DFT code, r²SCAN relaxation (5 atoms, 400 k-points, 8 steps): 28 s on 4 vCPUs (Intel Xeon).", "Our DFT code, r²SCAN relaxation (5 atoms, 972 k-points, 6 steps): 13 s on 16 vCPUs (Intel Xeon).", "Our DFT code, r²SCAN single point with band energies (5 atoms, 480 k-points, bands at 363 k-points): 37 s on 4 vCPUs (Intel Xeon).", "Our DFT code, r²SCAN single point with density of states (5 atoms, 243 k-points, 1,944-point k-mesh for the density of states): 23 s on 4 vCPUs (Intel Xeon).", "Our DFT code, r²SCAN+SOC single point with density of states (5 atoms, 243 k-points, 1,944-point k-mesh for the density of states): 41 s on 16 vCPUs (Intel Xeon).", "Together these used 44 vCPU-minutes."]}}